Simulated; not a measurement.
{"formula": "LaI2", "space_group": "I4/mmm", "property": "plasma frequency and Fermi velocity", "method": {"name": "r²SCAN+rVV10", "program": "The DFT code and BoltzTraP2 26.3.1", "known_error": "In our tests on 28 metals, its plasma frequencies missed the measured ones by 13% in the median and were mostly too high, most of all in the magnets Fe and FeSn, at 1.7 and 2.6 times the measured."}, "notes": ["BoltzTraP2 interpolated the bands from 525 irreducible k-points. The sums over the Fermi surface are at 300 K, without spin–orbit coupling. The plasma frequency is Drude's, unscreened. All electrons are taken to have one mean free path λ, which isn't calculated. Correlations that make electrons heavier are left out.", "The remaining notes are on the crystal's structure and ground state.", "A real form can lie above another if it is made at high pressure or temperature. DFT can also misrank two forms, as r²SCAN puts rutile above anatase, and hcp Co above bcc."], "caution": "The crystal's structure or ground state is in some doubt; see the notes after the results.", "values": {"plasma_frequency_eV": 2.46, "rms_fermi_velocity_1e5_m_per_s": 4.75, "resistivity_times_mean_free_path_1e-16_ohm_m2": 39.2, "lowest_plasma_frequency_eV": 0.65, "highest_plasma_frequency_eV": 2.98, "resistivity_times_mean_free_path_along_best_axis_1e-16_ohm_m2": 26.9, "resistivity_times_mean_free_path_along_worst_axis_1e-16_ohm_m2": 495}, "structure": {"cell": {"a": 3.934, "c": 14.016}, "sites": [["La", "2a", 0, 0, 0], ["I", "4e", 0, 0, 0.3648]], "relaxed_in": "r²SCAN+rVV10", "starting_structure": "a measured one from the Crystallography Open Database"}, "ground_state": {"method": "r²SCAN+rVV10", "program": "dft", "energy_above_hull_meV_per_atom": 9, "magnetic_order": "none"}, "notes_on_the_results": {"notes": ["The plasma frequency is 2.98 eV in the ab plane and 0.65 along c, with a root mean square of 2.46. On their own k-mesh, these sums have 0.37 states per eV and atom at the Fermi level.", "The resistivity times λ is 26.9 × 10⁻¹⁶ Ω m² in the ab plane and 495 along c, with a harmonic mean of 39.2.", "The remaining notes are on the crystal's structure and ground state.", "The crystal lies 9 meV per atom above another structure of this formula, one built by analogy with a form of LaBr₂, in space group P6_3/mmc."]}, "run_times": {"this_property": ["r²SCAN+rVV10 single point with band energies, 4 runs (3 atoms, 400 k-points): from 10 s (bands at 180 k-points) to 15 s (bands at 320 k-points) on 4 vCPUs (AMD EPYC), summing to 49 s.", "r²SCAN+rVV10 single point with band energies (3 atoms, 400 k-points, bands at 525 k-points): 8 s on 16 vCPUs (AMD EPYC).", "BoltzTraP2, band interpolation and Boltzmann transport, 3 runs (3 atoms, 2 bands): from 2 s (180 irreducible k-points) to 3 s (525 irreducible k-points) on 4 vCPUs (Intel Xeon), summing to 8 s.", "Together these used 5.9 vCPU-minutes."]}}